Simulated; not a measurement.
{"fragment": "N", "formula": "N", "covered_by": "PhEt*, 2 in the cell, or 1.3 a nm²", "abbreviations": {"PhEt": "ethylbenzene, C8H10"}, "face": "Ru(0001)", "about": "Part of a network of reactions for the thermal atomic layer deposition of Ru on itself. The slab was cut from the crystal at rev-vdW-DF2's lattice (a = 2.711, c = 4.276 Å), and is 6.4 Å thick, with its lowest 50% of atoms held. In rev-vdW-DF2's tests of this slab with Cl, CO and an adatom, a finer k-mesh than the energies' moved an energy of adsorption by up to 0.01 eV (0.5%), a wider cell (where the site was the same) by 0.01 eV (0.6%), and more held layers by 0.07 eV (3.3%), where the percentages are of those energies' mean size.", "method": "Plane-wave PAW DFT in our DFT code. rev-vdW-DF2 made the structures and vibrations, from starts that learned potentials proposed, and r²SCAN+rVV10, optB88-vdW and RPBE are single points on those structures. optB88-vdW is close kin to rev-vdW-DF2, so their agreement shows little. RPBE has no dispersion, so it binds large fragments too weakly, to the slab and to each other. A star marks what is adsorbed. Energies are electronic, with no zero-point energy unless they say so. PET-MAD ran with D3 dispersion. The slab is Ru100, with its lowest 50 atoms held, in a cell of 1.59 nm² by 25 Å, with a dipole correction. Its k-mesh is 2×2 shifted for structures and 3×3 shifted for energies, which are extrapolated from a Gaussian smearing of 0.2 eV. Each energy had a search for lower electronic states. rev-vdW-DF2's also tested for a magnet, and the other methods have spin only where it found one. In a bond or a structure the slab's atoms are marked (s) and the layer's (l), and z is from the slab's highest atom under the layer alone. Atoms count as bonded within 1.22 times the sum of their covalent radii plus 0.1 Å, and hollows of different stacking aren't told apart. Wavenumbers are with the slab held still, so by the reduced mass the stretch of a bond to one of its atoms is too low, by up to about half where that atom is much the lighter. The layer is held still too, so the stretch of a heavy atom's bond to one of its light atoms can be several times too low. The layer's copies are spectators, and whatever the equation names is added to them. Every structure has that same count, which stay whole on the slab but are arranged anew, and its energy is taken against the layer alone, as its own search arranged it, which needn't be the lowest way. What is added can squeeze the spectators into the rest of a small cell, which can cost more than on a wide face at this coverage. Only a metal atom that is added, bare or in a complex, may bond to spectators, and not if one of its ligands is their like. Any other bond to one counts as another species, and so as another step. Whether such a layer would form, or last at a process's temperature, isn't tested here.", "the_layer_alone_in_rev-vdW-DF2": {"copies_by_their_bonds": {"C to 1 Ru (×5)": 2}}, "known_errors": ["Against 9 binding energies of H, O and small molecules on Ru, Rh and Ir, derived from measurements, the mean absolute error was 0.33 eV (29% of the mean size) in rev-vdW-DF2, 0.49 (43%) in r²SCAN+rVV10, 0.33 (29%) in optB88-vdW and 0.29 (25%) in RPBE. In rev-vdW-DF2, all of them were too strong. RPBE's error is mostly that of NH₃ and two alkanes, which it binds too weakly or not at all. In rev-vdW-DF2, 7 differences between them of over 0.2 eV (0.61 on average) were 25% off, and 100% had the right sign. So rev-vdW-DF2 missed our pass mark (0.2 eV and 25%, with differences under 50% off and 85% right in sign). Trends between faces are barely tested. No measured case had a halogen, a precursor or a large ligand, or was on Mo or a compound.", "That check is of clean faces. Among spectators only two values were checked, water's binding among O on Ru and CO's barrier to burning among O on Rh (with 0.44 of a layer, against the measured 0.5), and the mean absolute error was 0.18 eV (20% of the mean size) in rev-vdW-DF2, 0.33 (37%) in r²SCAN+rVV10, 0.18 (21%) in optB88-vdW and 0.27 (30%) in RPBE. These are too few for a pass.", "A lower arrangement may exist. A fragment that is no step's reactant has seldom had such a start.", "Of 161 random states and tops on covered faces, a search twice as long from another seed found one lower by over 0.1 eV for 29 (18%), by 1.12 eV at most, and only a higher one for 25. It found one for 1 of the 2 that had none.", "In 14 random cases with no spin in the narrower cells, VASP's r²SCAN+rVV10 gave the saddles' heights over their two ends within 0.008 eV of this program's on average (1.0% of their mean size), and 0.04 eV at worst."], "search": "The learned potential PET-MAD relaxed 73 starts, and then 32 changes to the lowest. Some were set aside, as a spectator broke up (7 starts); it bonded to a spectator (3 starts). Another learned potential relaxed the lowest again. DFT relaxed 4 of the proposed structures.", "reaction": "NH3(g) → N* + 1.5 H2(g)", "its_energy_eV": {"covered": {"rev-vdW-DF2": -0.39, "r²SCAN+rVV10": -0.39, "optB88-vdW": -0.4, "RPBE": 0.05, "range": "0.45 eV, 146% of their mean size (0.01 eV without RPBE)", "signs": "differ, but only by RPBE's"}, "clean": {"rev-vdW-DF2": -0.37, "r²SCAN+rVV10": -0.38, "optB88-vdW": -0.38, "RPBE": 0.05}}, "rise_from_the_clean_face_eV": {"rev-vdW-DF2": -0.02, "r²SCAN+rVV10": -0.01, "optB88-vdW": -0.03, "RPBE": -0.01, "range": "0.02 eV, of values near zero (0.02 eV without RPBE)", "signs": "too near zero to tell"}, "in_rev-vdW-DF2": {"bonded": "N to 3 Ru", "bonded_on_the_clean_face": "N to 3 Ru", "bonds_to_the_slab_Å": {"N1–Ru(s)": [1.92, 1.92, 1.93]}, "bader_charge_e": -0.89, "work_function_eV": {"the_layer_alone": 3.92, "with_it": 3.94}, "wavenumbers_cm-1": "473 476 540", "to_the_nearest_spectators_Å": ["N1–H(l) 3.94", "N1–H(l) 4.85"], "structure_Å": "N1 0.00 0.00 0.99; Ru(s) -1.42 -0.82 0.00; Ru(s) 0.00 1.64 0.00; Ru(s) 1.43 -0.83 0.00; H(l) -0.42 -3.59 2.57; H(l) 4.53 -1.13 2.31"}, "notes": ["Some of the clean face's values are from a cell of another width."], "run_times": ["a search for a fragment's layers with the learned potential PET-MAD (208 atoms): 3,954 s on 16 vCPUs (AMD EPYC).", "anneals by molecular dynamics, and relaxations with a learned potential, and not DFT (136 atoms): 114 s on one shared H100.", "relaxations with a learned potential, and not DFT, 2 runs (136 to 137 atoms): 2 s each on one shared H100.", "rev-vdW-DF2 relaxation of a slab in our DFT code, 8 runs (136 to 137 atoms): 252 to 1,108 s each on 16 vCPUs (AMD EPYC, Intel Xeon).", "rev-vdW-DF2 single point on a slab in our DFT code, with a search for lower electronic states, 3 runs (136 to 137 atoms): 80 to 973 s each on 16 vCPUs (AMD EPYC).", "a search for a fragment's poses with the learned potential PET-MAD (101 atoms): 87 s on 16 vCPUs (Intel Xeon).", "a search for a fragment's poses among spectators with the learned potential PET-MAD (137 atoms): 317 s on 16 vCPUs (AMD EPYC).", "r²SCAN+rVV10 single point on a slab in our DFT code, with a search for lower electronic states, 2 runs (136 to 137 atoms): 400 to 437 s each on 16 vCPUs (AMD EPYC).", "optB88-vdW single point on a slab in our DFT code, with a search for lower electronic states, 2 runs (136 to 137 atoms): 120 to 290 s each on 16 vCPUs (AMD EPYC, Intel Xeon).", "RPBE single point on a slab in our DFT code, with a search for lower electronic states, 2 runs (136 to 137 atoms): 109 to 122 s each on 16 vCPUs (AMD EPYC, Intel Xeon).", "rev-vdW-DF2 force constants of an adsorbate by finite differences in our DFT code (137 atoms): 208 s on 16 vCPUs (AMD EPYC)."]}